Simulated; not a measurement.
{"formula": "YbIn2Se4", "space_group": "Cccm", "property": "spin–orbit splittings at the band edges", "method": {"name": "r²SCAN with spin–orbit coupling", "program": "dft", "known_error": "In our tests on 11 semiconductors with no atom heavier than tellurium, r²SCAN's split-off energies were typically 5% under the measured ones (in Carrier and Wei, arXiv:cond-mat/0403409), while its gaps are usually too narrow, and its spin splittings have had only one test against measurement (Sakano et al., arXiv:1205.3005)."}, "notes": ["The bands, and so the gap, were made self-consistent with spin–orbit coupling, with no atom moved.", "The remaining notes are on the crystal's structure and ground state.", "r²SCAN binds trivalent Yb too weakly, by about 0.6 eV for each Yb atom beyond its usual error, and divalent YbCl₂ by 0.4, in our tests against measurement.", "r²SCAN puts ytterbium's filled 4f states too high, so the real gap may be much wider than r²SCAN's."], "structure": {"cell": {"a": 6.792, "b": 10.431, "c": 10.553}, "sites": [["Yb", "4a", 0, 0, 0.25], ["In", "8l", 0.0049, 0.2808, 0], ["Se", "8k", 0.25, 0.25, 0.1889], ["Se", "8l", 0.2114, 0.936, 0]], "relaxed_in": "r²SCAN+rVV10", "starting_structure": "a calculated one from the Materials Project"}, "values": {"r²SCAN_gap_without_the_coupling_eV": 0.06, "r²SCAN_gap_with_the_coupling_eV": 0.0}, "ground_state": {"method": "r²SCAN+rVV10", "program": "dft", "energy_above_hull_meV_per_atom": 40, "magnetic_order": "none"}, "notes_on_the_results": {"notes": ["With the coupling any gap is under 0.05 eV in this functional, so there are no band edges to tell of."]}, "run_times": {"this_property": ["r²SCAN single point (14 atoms, 32 k-points): 23 s on 4 vCPUs (AMD EPYC).", "r²SCAN single point (14 atoms, 256 k-points): 26 s on 16 vCPUs (AMD EPYC).", "r²SCAN single point with band energies, 2 runs (14 atoms, 144 k-points): 25 s (bands at 33 k-points) and 38 s (bands at 133 k-points) on 16 vCPUs (AMD EPYC).", "r²SCAN+SOC single point with band energies (14 atoms, 96 k-points, with a search for the band edges over many further k-points): 12 min on 16 vCPUs (AMD EPYC).", "Together these used 3.6 vCPU-hours."]}}